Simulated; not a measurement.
{"formula": "YOF", "space_group": "Pnma", "property": "orbital make-up of the electronic states", "method": {"name": "r²SCAN, with Löwdin's projections of the states", "program": "our DFT code", "known_error": "In our tests on 61 crystals, our DFT code and VASP agreed within 0.05 eV on a centre and 1 point on a share nine times in ten, but another choice of orbitals often changes a share by 10 to 60% of itself, and typically moves a centre by 0.1 eV, or by 0.3 for an early metal's d and 0.7 for a metal's p."}, "notes": ["Our DFT code projects the states on free atoms' orbitals, made orthogonal by Löwdin's method, and our own script averages over energy, so counts and shares are approximate.", "A shell's centre is the mean energy of the middle 80% of its filled states, over all its element's atoms, and its marks are the means around their 10% and 90% points. Its count includes its share of the bonds, so a formally empty shell has one too.", "What a shell has below the lowest energy that is counted, as in the 2s bands of N, O and F, is left out, so its count can be short.", "Energies are from the valence-band top, and states are counted down to −12 eV. A shell may have gaps between its marks, so its centre is a mean and needn't be a level. Weight in a distant band can pull a mark far out, and the centre too.", "The shares of the highest filled and the lowest empty state are means over any states that are degenerate with them. Those within 0.3 eV can differ, since a flatter band nearby can outweigh that state.", "The rest of the states lies in shells that aren't named, such as most elements' outer s, or in no orbital, as between the atoms. Most metals' empty p shells aren't projected on, so their neighbours' counts and shares take in part of that weight.", "The d shell of Y is wide enough to take in part of the neighbours' states, so its weight in the filled states can be too high.", "The remaining notes are on the crystal's structure and ground state.", "The gap in r²SCAN is typically 20 to 30% too narrow, by our tests."], "structure": {"cell": {"a": 7.617, "b": 3.798, "c": 5.41}, "sites": [["Y", "4c", 0.128, 0.25, 0.2118], ["O", "4c", 0.3605, 0.25, 0.4831], ["F", "4c", 0.3939, 0.25, 0.9834]], "relaxed_in": "r²SCAN", "starting_structure": "a calculated one from the Open Quantum Materials Database"}, "values": {"filled_shells": {"Y 4d": {"electrons_per_atom": 1.1, "centre_eV": -2.43, "lower_mark_eV": -4.8, "upper_mark_eV": -0.6}, "O 2p": {"electrons_per_atom": 5.0, "centre_eV": -0.99, "lower_mark_eV": -2.2, "upper_mark_eV": -0.2}, "F 2p": {"electrons_per_atom": 5.6, "centre_eV": -4.05, "lower_mark_eV": -4.9, "upper_mark_eV": -2.6}}, "shares_within_0.3_eV_of_the_valence_band_top_percent": {"O 2p": 88, "F 2p": 4, "Y 4d": 4, "the rest": 3}, "shares_within_0.3_eV_of_the_conduction_band_bottom_percent": {"Y 4d": 82, "O 2p": 11, "F 2p": 3, "the rest": 4}, "shares_of_the_highest_filled_state_percent": {"O 2p": 90, "F 2p": 4, "Y 4d": 3, "the rest": 3}, "shares_of_the_lowest_empty_state_percent": {"Y 4d": 75, "O 2p": 14, "F 2p": 5, "the rest": 5}}, "ground_state": {"method": "r²SCAN", "program": "our DFT code", "energy_above_hull_meV_per_atom": 13, "magnetic_order": "none"}, "notes_on_the_results": {"notes": ["The remaining notes are on the crystal's structure and ground state.", "The crystal lies 13 meV per atom above another structure of this formula, a measured one (COD 2106385) in space group R-3m."]}, "run_times": {"this_property": ["Our DFT code, r²SCAN single point with density of states (12 atoms, 140 k-points, 1,200-point k-mesh for the density of states): 11 s on 16 vCPUs (AMD EPYC)."]}}